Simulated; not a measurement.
{"formula": "BaAuSbSe3", "space_group": "P2_1/m", "property": "refractive index and optical absorption", "method": {"name": "r²SCAN+rVV10 by independent particles, moved to HSE06's gap, without excitons, local fields, phonons or spin–orbit coupling", "program": "dft", "known_error": "In our tests on 54 crystals with direct gaps over 1.2 eV, it missed the refractive index measured below the gap by 3% on average, while Abbe numbers were about a quarter too high, and absorption near the edge was often only half the measured."}, "notes": ["If p, d or f levels of Au and Sb form a band edge, spin–orbit coupling mixes them, which can brighten a weak or forbidden transition, though not one that parity forbids, and can shrink the spread between polarisations.", "The remaining notes are on the crystal's structure and ground state.", "Without spin–orbit coupling, a narrow gap in r²SCAN+rVV10 of a compound of Sb, Te, Hg or Tl can be too wide as well as too narrow.", "With spin–orbit coupling a gap in r²SCAN+rVV10 is usually too narrow, so it needn't be nearer the real one than the gap without."], "caution": "Some of these results are doubtful; see the notes after them.", "structure": {"cell": {"a": 8.507, "b": 4.247, "c": 9.461, "beta": 104.84}, "sites": [["Ba", "2e", 0.1979, 0.25, 0.2574], ["Au", "2e", 0.0894, 0.25, 0.5828], ["Sb", "2e", 0.675, 0.25, 0.1473], ["Se", "2e", 0.1037, 0.25, 0.8773], ["Se", "2e", 0.5562, 0.25, 0.8463], ["Se", "2e", 0.7366, 0.25, 0.4699]], "relaxed_in": "r²SCAN+rVV10", "starting_structure": "a calculated one from the Alexandria database"}, "values": {"refractive_index_at_long_wavelengths": 3.25, "electronic_permittivity": 10.6, "refractive_index_at_589_nm": 3.85, "refractive_index_at_589_nm_by_polarisation": {"along a": 3.78, "perpendicular to the ab plane": 3.83, "along b": 3.95}, "birefringence_at_long_wavelengths": 0.194, "birefringence_at_589_nm": 0.177, "abbe_number": null, "onset_of_direct_absorption_at_1_per_μm_eV": 1.14, "onset_above_band_gap_eV": 0.17, "onset_of_direct_absorption_at_10_per_μm_eV": 2.21, "direct_absorption_at_589_nm_per_μm": 6.6, "efficiency_of_an_ideal_solar_cell_0.5_μm_thick_by_direct_absorption_percent": 23.3}, "ground_state": {"method": "r²SCAN+rVV10", "program": "dft", "energy_above_hull_meV_per_atom": 116, "magnetic_order": "none"}, "notes_on_the_results": {"notes": ["Every transition is moved up by 0.46 eV, which makes the least direct gap 1.06 eV, as in HSE06. The band gap in HSE06 is 0.96 eV, and without phonons nothing is absorbed between the two.", "The transition across r²SCAN+rVV10's least direct gap, at Γ, is weak: its Kane energy 2|p|²/m is 0.44 eV, as a mean over polarisations. The first transition at that point whose mean Kane energy is 1 eV or more lies 0.73 eV higher.", "Some polarisation reaches 1 per μm at 1.07 eV, and at 1.76 eV all of them do, a spread of 0.69 eV. The first polarisation lies along b and the last at 25° from c, 90° apart. In between, the strongest absorption falls back to 1.9 per μm, at 1.48 eV.", "Up to 8 eV, the mean ε₂, smoothed by 0.1 eV, has a peak of 18 at 4.1 eV.", "Light of 589 nm lies above the direct gap, so the index there is the real part of a complex one, which we haven't tested and which can change fast with the wavelength. The mean index rises by 0.3705 from 656 to 486 nm, for an Abbe number of 7.7, which doesn't count, since the crystal absorbs at or near those wavelengths.", "Sunlight (AM1.5G) offers 50.3 mA/cm² above the band gap of 0.96 eV, of which a film 500 nm thick on a mirror, with no reflection at its front, absorbs 38.0 by direct transitions. With only the radiative loss of a perfect absorber with that gap, a film's efficiency would be 23.3%.", "Spin–orbit coupling, which is left out, narrows the least direct gap by 0.11 eV, and may move the onsets by as much.", "The onsets share the error of HSE06's gap. In our tests on 27 semiconductors to which it gave under 1 eV, HSE06 missed the measured gap by 0.2 eV on average.", "The remaining notes are on the crystal's structure and ground state.", "Started from a learned potential's guess instead, DFT relaxes the crystal into another form, with space group P2_1/m and 27.21 Å³ per atom, which is 40 meV per atom lower, and which the energy above the hull doesn't count."]}, "run_times": {"this_property": ["HSE06 single point with band energies (12 atoms, 48 k-points, bands at 3 k-points): 35 s on 16 vCPUs (AMD EPYC).", "r²SCAN+rVV10 single point with independent-particle optics (12 atoms, 100 k-points, 50-point k-mesh for the optics, 162 bands, k·p interpolation between the k-points): 37 s on 16 vCPUs (Intel Xeon).", "r²SCAN+rVV10 single point with independent-particle optics (12 atoms, 100 k-points, 1 k-point for the optics, 29 empty bands): 17 s on 16 vCPUs (AMD EPYC).", "Together these used 24 vCPU-minutes."]}}